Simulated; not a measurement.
{"formula": "Zn4Al3", "space_group": "C2/m", "property": "optical response and colour of a metal", "method": {"name": "r²SCAN", "program": "dft", "known_error": "In our tests on 21 metals, its reflectance near 633 nm missed the measured one by 4 percentage points in the median, but by 19 to 28 in copper, TiN and AuAl₂, and in an earlier test by 38 in VN."}, "notes": ["The spectrum is that of independent particles, without local fields or spin–orbit coupling. The free electrons' damping isn't calculated, but taken as 0.1 eV. The transitions between bands are smeared by 0.1 eV, and their lifetimes, which would smooth peaks and dips, are left out.", "A reflectance is a flat surface's at normal incidence, and the colour is that of its mirror reflection in daylight. They and ε are means over polarisations. The film is free-standing and has that mean ε, and the sunlight is AM1.5G. The sphere is far smaller than the wavelength, and a value for a range is a mean over photon energy.", "The lowest plasmon is taken as the first energy at which ε₁ rises through zero with an ε₂ under 2, or under 5 if that zero is sharp. The strongest peak of energy loss can lie far higher. Over 8 eV ε₁ often grazes zero, so the plasmon can be many eV wide, and another zero could have counted. Its energy hasn't been tested against measurement."], "caution": "The crystal's structure or ground state is in some doubt; see the notes after the results.", "values": {"unscreened_plasma_energy_of_free_electrons_eV": 8.16, "least_unscreened_plasma_energy_over_polarisations_eV": 7.46, "polarisation_of_plasmon_and_onset": "in the direction in which the crystal conducts best", "lowest_plasmon_eV": 13.85, "interband_onset_eV": null, "reflectance_percent": {"450 nm": 85, "550 nm": 84, "633 nm": 84, "650 nm": 83}, "permittivity_at_633_nm": {"ε1": -41, "ε2": 37}, "interband_ε2": {"0.5 eV": 133, "0.75 eV": 102, "1 eV": 86, "1.25 eV": 66, "1.5 eV": 54, "2 eV": 34, "3 eV": 9.6, "5 eV": 1.7}, "plasmonic_quality_−ε1/ε2_at_633_nm": 1.1, "colour_CIELAB": {"L*": 94, "a*": 0, "b*": -1, "C*": 1}, "sunlight_absorbed_by_an_opaque_piece_percent": 16, "daylight_through_a_10_nm_film_percent": 8, "width_of_hyperbolic_range_eV": 0.0, "absorption_of_a_small_sphere_in_water_um2_per_um3": {"400 to 700 nm": 4.2, "700 to 1350 nm": 1.5}, "mean_interband_ε2_from_800_to_2500_nm": 85}, "structure": {"cell": {"a": 13.286, "b": 2.872, "c": 6.285, "beta": 112.47}, "sites": [["Zn", "4i", 0.0901, 0, 0.7023], ["Zn", "4i", 0.3861, 0, 0.6223], ["Al", "2a", 0, 0, 0], ["Al", "4i", 0.2243, 0, 0.1663]], "relaxed_in": "r²SCAN", "starting_structure": "a calculated one from the Alexandria database"}, "ground_state": {"method": "r²SCAN", "program": "dft", "energy_above_hull_meV_per_atom": 82, "magnetic_order": "none"}, "notes_on_the_results": {"notes": ["The free electrons' plasma energy is 8.16 eV (8.7 at 32° from a, 8.3 along b and 7.5 at 10° from c). The plasmon is given for light polarised in the direction in which the crystal conducts best. With the transitions between bands, the lowest plasmon lies at 13.85 eV, where that polarisation's ε₁ rises through zero and ε₂, with the free electrons' part, is 0.41.", "For light polarised in the direction in which the crystal conducts best, the ε₂ of the transitions between bands is already over 1 at 0.3 eV, the lowest energy that is looked at, so no onset is given. A clear window, in which it stays under 1 just above the plasmon, is looked for only where the plasmon lies under 5 eV.", "At 633 nm, depending on the polarisation, the reflectance runs from 79 to 87%, a contrast of 8 points.", "The absorption of a small sphere of it in water has no strong, clear peak between 0.5 and 5 eV, but rises to 43 μm² per μm³ by 5 eV. The sphere's plasmon needs ε₁ near −3.5 and a small ε₂.", "The remaining notes are on the crystal's structure and ground state.", "Another structure of this formula, one from Alexandria in space group P-1, lies 36 meV per atom below the crystal."]}, "run_times": {"this_property": ["r²SCAN single point with independent-particle optics (7 atoms, 630 k-points, 65 bands, k·p interpolation between the k-points): 2.1 min on 4 vCPUs (Intel Xeon)."]}}